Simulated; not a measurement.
{"formula": "SiBCNH3Cl5", "space_group": "P2_1/m", "property": "relaxed structure and formation energy", "method": {"name": "r²SCAN+rVV10", "program": "dft", "known_error": "On molecular and organic crystals with hydrogen in our tests, none with a Hubbard U, it put 14 formation energies 0.1 eV per atom below their measured enthalpies, and made volumes 5% too small, on average. Its competing phases and elements may have used any of our builds. Put on one zero, their energies agreed within 0.13 meV per atom in nine of ten, but about one magnetic run in fifty ended in another state."}, "notes": ["The hull is built from a list of measured and predicted phases of these elements, in the same method. Most of those were relaxed by a learned potential and then loosely by DFT, which in a few left the potential's cell as it was.", "The formation energy leaves out zero-point energy, which matters with so much hydrogen.", "The cohesive energy is relative to free atoms, and not to free molecules.", "An organic compound can lie far above the hull and still keep, since its bonds change only over high barriers.", "A label such as H1 counts that element's sites, in the structure's order.", "Our list of phases has no other structure of this formula, so none was compared.", "In a crystal of molecules, the gap in r²SCAN+rVV10 was typically 35 to 45% narrower than by G₀W₀ in our tests."], "caution": "Some of these results are doubtful; see the notes after them.", "structure": {"cell": {"a": 7.065, "b": 6.736, "c": 8.899, "beta": 94.73}, "sites": [["Si", "2e", 0.2201, 0.25, 0.1524], ["B", "2e", 0.0976, 0.25, 0.4361], ["C", "2e", 0.8428, 0.25, 0.2276], ["N", "2e", 0.048, 0.25, 0.2794], ["H", "2e", 0.8229, 0.25, 0.1052], ["H", "4f", 0.2248, 0.6183, 0.7301], ["Cl", "2e", 0.0999, 0.25, 0.9364], ["Cl", "2e", 0.3352, 0.25, 0.514], ["Cl", "2e", 0.919, 0.25, 0.5643], ["Cl", "4f", 0.3865, 0.0044, 0.1755]], "relaxed_in": "r²SCAN+rVV10", "before_relaxation": {"source": "a measured one from the Crystallography Open Database", "space_group": "P2_1/m", "cell": {"a": 7.1, "b": 6.856, "c": 8.973, "beta": 94.85}, "sites": [["Si", "2e", 0.221, 0.25, 0.1564], ["B", "2e", 0.0993, 0.25, 0.4374], ["C", "2e", 0.8458, 0.25, 0.2287], ["N", "2e", 0.051, 0.25, 0.2826], ["H", "2e", 0.825, 0.25, 0.128], ["H", "4f", 0.215, 0.641, 0.742], ["Cl", "2e", 0.0987, 0.25, 0.9443], ["Cl", "2e", 0.3362, 0.25, 0.5133], ["Cl", "2e", 0.9251, 0.25, 0.5661], ["Cl", "4f", 0.3856, 0.0095, 0.1779]]}}, "values": {"formation_energy_eV_per_atom": -0.934, "energy_above_hull_meV_per_atom": 112, "cohesive_energy_eV_per_atom": 4.03, "band_gap_eV": 5.34, "gap_is_direct": false, "least_direct_gap_eV": 5.55, "density_g_per_cm3": 1.93, "volume_Å3_per_atom": 17.59, "magnetic_order": "none", "dimensions_of_bonding": 0, "is_polar": false, "nearest_neighbours_Å": {"C–H": 1.09, "B–N": 1.41, "Si–N": 1.73, "B–Cl": 1.76, "Si–Cl": 2.03}, "neighbours": {"Si": "1 N at 1.73 Å and 3 Cl (2 at 2.03 and 1 at 2.04 Å) [SiNCl₃ tetrahedron]", "B": "1 N at 1.41 Å and 2 Cl at 1.76 and 1.77 Å", "C": "3 H at 1.09 Å and 1 N at 1.49 Å", "N": "1 B at 1.41 Å, 1 C at 1.49 Å (B–N–C 118°) and 1 Si at 1.73 Å", "H1 and H2": "1 C at 1.09 Å", "Cl1 and Cl4": "1 Si at 2.03 to 2.04 Å", "Cl2 and Cl3": "1 B at 1.76 to 1.77 Å"}, "lowest_mixture_of_other_formulas": [{"formula": "SiCl4", "space_group": "P2_1/c", "share_of_atoms": 0.417, "formation_energy_eV_per_atom": -1.5, "structure_is_from": "the Materials Project"}, {"formula": "BNH3Cl3", "space_group": "Pbca", "share_of_atoms": 0.222, "formation_energy_eV_per_atom": -0.949, "structure_is_by_analogy": true}, {"formula": "CH4", "space_group": "I-43m", "share_of_atoms": 0.208, "formation_energy_eV_per_atom": -0.258, "structure_is_from": "the Materials Project"}, {"formula": "BN", "space_group": "P6_3/mmc", "share_of_atoms": 0.111, "formation_energy_eV_per_atom": -1.409, "structure_is_from": "the Materials Project"}, {"formula": "C", "share_of_atoms": 0.042}], "energy_above_that_mixture_meV_per_atom": 112}, "measured": ["Measured at 100 K: a = 7.100 Å, b = 6.856 Å, c = 8.973 Å and β = 94.85° (Weinmann et al., Journal of Materials Chemistry, 2008; COD 7201801). The relaxed volume is 3.0% smaller. In the measured cell, the relaxed fractional coordinates put every atom but H within 0.08 Å of its measured place, and every H within 0.21 Å. A measured place of H is often rough, above all where it was found with X-rays, which hardly see H and put it too near the atom that it is bonded to.", "Measured: volume 18.13 Å³/atom (100 K, diffraction)."], "notes_on_the_results": {"notes": ["DFT reaches this structure both by itself and after a learned potential has taken the relaxation's first steps. No distortion of lower symmetry was looked for, except any that an order of spins or orbitals brings, so the crystal may be unstable against one.", "In a separate calculation of its elastic constants at 0 K, a strain lowered the structure's energy, so it came out mechanically unstable. These values are for it undistorted.", "Through its 1 N and 3 Cl, Si shares a corner with 1 B. Through its 1 N and 2 Cl, B shares a corner with 1 Si. That count leaves out C.", "The strongest bonds, judged by their lengths, form separate SiBCNH₃Cl₅ groups, and the shortest contact between those is H–Cl at 2.91 Å. Between atoms other than H it is B–Cl at 3.37 Å.", "The formation energy is relative to diamond Si, α-rhombohedral B, graphite, N₂ molecules, H₂ molecules and Cl₂ molecules.", "No moments survive from a start with parallel spins.", "The band gap is indirect, from the zone-boundary point k = (0, 0, 0.5) to a point near k = (0.5, 0.17, 0.01). The least direct gap lies at the zone-boundary point k = (0.5, 0, 0). Here k is in the reciprocal axes of the conventional cell."]}, "run_times": {"relaxation_and_ground_state": ["The learned potential PET-MAD, first guess at the structure, which DFT may not use (24 atoms): 16 s on 4 vCPUs (AMD EPYC).", "r²SCAN+rVV10 single point, 2 runs (24 atoms, 24 k-points, spin-polarised): 7 s each on 16 vCPUs (AMD EPYC).", "r²SCAN+rVV10 relaxation, 4 runs (24 atoms): from 8 s (24 k-points, 2 steps) to 15 s (24 k-points, 9 steps) on 16 vCPUs (AMD EPYC), summing to 46 s.", "r²SCAN+rVV10 single point with band energies, 3 runs (24 atoms, 24 k-points): from 6 s (bands at 15 k-points) to 13 s (bands at 77 k-points) on 16 vCPUs (AMD EPYC), summing to 28 s.", "Together these used 25 vCPU-minutes."]}}